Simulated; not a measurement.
{"formula": "TlAg2NiF8", "space_group": "P2/m", "property": "Bader charges", "method": {"name": "r²SCAN+U (U = 2.4 eV on Ni), with Bader's analysis of the density", "program": "our DFT code", "known_error": "In our tests on over 100 crystals, our DFT code's and VASP's mean charges of an element differed by 0.01 e in the median, and by about 0.3 e at most, in perchlorates, where our DFT code's match a calculation with all the electrons."}, "notes": ["A Bader charge is not an oxidation state: in a salt it's usually smaller, and in an alloy it also counts how the atoms share the space.", "Our own script averages the atoms' charges, and gives any maximum of the density on a bond between two like atoms of a non-metal or metalloid to those atoms.", "The values leave out spin–orbit coupling.", "The remaining notes are on the crystal's structure and ground state.", "r²SCAN+U can choose the wrong magnetic order, or give one to a crystal that really has none."], "caution": "The crystal's structure or ground state is in some doubt; see the notes after the results.", "structure": {"cell": {"a": 5.167, "b": 6.637, "c": 5.178, "beta": 93.76}, "sites": [["Tl", "1a", 0, 0, 0], ["Ag", "2l", 0.5, 0.268, 0.5], ["Ni", "1b", 0, 0.5, 0], ["F", "2m", 0.3359, 0, 0.2839], ["F", "2n", 0.3041, 0.5, 0.2486], ["F", "4o", 0.1496, 0.2645, 0.8057]], "relaxed_in": "r²SCAN+U (U = 2.4 eV on Ni)", "starting_structure": "a calculated one from the Alexandria database"}, "values": {"mean_charges_e": {"Tl": 1.91, "Ag": 1.07, "Ni": 1.52, "F": -0.7}, "mean_basin_volumes_Å3": {"Tl": 16.0, "Ag": 17.0, "Ni": 9.0, "F": 14.7}}, "ground_state": {"method": "r²SCAN+U", "program": "our DFT code", "energy_above_hull_meV_per_atom": 43, "magnetic_order": "antiferromagnetic", "kind_of_order_is_decided_in_this_method": false}, "notes_on_the_results": {"notes": ["The remaining notes are on the crystal's structure and ground state.", "The magnetic order is undecided, since the lowest states are too close to rank with confidence.", "The crystal has moments on Ag, which has no U, and in our tests on such compounds so narrow a gap in r²SCAN+U was typically a seventh of HSE06's."]}, "run_times": {"this_property": ["Our DFT code, r²SCAN+U single point with Bader charges (24 atoms, 108 k-points, spin-polarised): 57 s on 16 vCPUs (Intel Xeon)."]}}